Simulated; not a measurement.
{"formula": "Pu3PbH", "space_group": "Pm-3m", "property": "optical response and colour of a metal", "method": {"name": "r²SCAN", "program": "dft", "known_error": "In our tests on 21 metals, its reflectance near 633 nm missed the measured one by 4 percentage points in the median, but by 19 to 28 in copper, TiN and AuAl₂, and in an earlier test by 38 in VN."}, "notes": ["The spectrum is that of independent particles, without local fields or spin–orbit coupling. The free electrons' damping isn't calculated, but taken as 0.1 eV. The transitions between bands are smeared by 0.1 eV, and their lifetimes, which would smooth peaks and dips, are left out.", "A reflectance is a flat surface's at normal incidence, and the colour is that of its mirror reflection in daylight. They and ε are means over polarisations. The film is free-standing and has that mean ε, and the sunlight is AM1.5G. The sphere is far smaller than the wavelength, and a value for a range is a mean over photon energy.", "These are the figures of the magnetic order that is given, and can change much with that order. The plasma energy and colour can be far off if the moments are false. Correlation, which makes the electrons of a narrow f band heavier, is left out, so the real plasma energies are probably lower. r²SCAN misplaces the f levels of Pu, so the transitions from or to them are unreliable.", "The lowest plasmon is taken as the first energy at which ε₁ rises through zero with an ε₂ under 2, or under 5 if that zero is sharp. The strongest peak of energy loss can lie far higher. Over 8 eV ε₁ often grazes zero, so the plasmon can be many eV wide, and another zero could have counted. Its energy hasn't been tested against measurement.", "The remaining notes are on the crystal's structure and ground state.", "A partly filled 5f shell has several states in r²SCAN, and a calculation can end in one that is up to 0.1 eV per atom above the lowest, with another gap and another ranking of the magnetic orders. In our tests, r²SCAN's volumes for metals with moments on plutonium ran from 6% too small to 10% too large.", "The ground state's moments on plutonium are the spins alone, without the orbital moments that spin–orbit coupling brings. The real moments on plutonium, and their order, may be quite different, and in many such metals they vanish.", "DFT can miss strong correlation in the 5f bands of plutonium, so the real states at the Fermi level may be quite different.", "r²SCAN can give a metal moments that are too large, or that the real one lacks, and can choose the wrong order."], "caution": "The crystal's structure or ground state is in some doubt; see the notes after the results.", "structure": {"cell": {"a": 4.879}, "sites": [["Pu", "3c", 0, 0.5, 0.5], ["Pb", "1a", 0, 0, 0], ["H", "1b", 0.5, 0.5, 0.5]], "relaxed_in": "r²SCAN", "starting_structure": "a calculated one from the Alexandria database"}, "values": {"unscreened_plasma_energy_of_free_electrons_eV": 1.65, "lowest_plasmon_eV": 12.1, "interband_onset_eV": null, "reflectance_percent": {"450 nm": 45, "550 nm": 52, "633 nm": 54, "650 nm": 54}, "permittivity_at_633_nm": {"ε1": 3.3, "ε2": 24}, "interband_ε2": {"0.5 eV": 21, "0.75 eV": 20, "1 eV": 27, "1.25 eV": 29, "1.5 eV": 22, "2 eV": 23, "3 eV": 13, "5 eV": 7.5}, "colour_CIELAB": {"L*": 77, "a*": 2, "b*": 7, "C*": 7}, "sunlight_absorbed_by_an_opaque_piece_percent": 49, "daylight_through_a_10_nm_film_percent": 25, "absorption_of_a_small_sphere_in_water_um2_per_um3": {"400 to 700 nm": 15, "700 to 1350 nm": 4.0}, "mean_interband_ε2_from_800_to_2500_nm": 24}, "ground_state": {"method": "r²SCAN", "program": "dft", "energy_above_hull_meV_per_atom": 0, "magnetic_order": "ferromagnetic"}, "notes_on_the_results": {"notes": ["The mean ε₁ first rises through zero at 0.25 eV, but with an ε₂ of 28 that is too damped to count as a plasmon. The lowest zero that is sharp, or has little loss, is the plasmon at 12.10 eV.", "Up to 8 eV, the mean ε₂ of the transitions between bands has local peaks of 30 at 1.2 eV and 5.2 at 7.1 eV. It is already over 1 at 0.3 eV, the lowest energy that is looked at, so no onset is given. A clear window, in which it stays under 1 just above the plasmon, is looked for only where the plasmon lies under 5 eV.", "The absorption of a small sphere of it in water has no strong, clear peak between 0.5 and 5 eV, but rises to 67 μm² per μm³ by 5 eV. The sphere's plasmon needs ε₁ near −3.5 and a small ε₂.", "The remaining notes are on the crystal's structure and ground state.", "Spin–orbit coupling takes the ground state's density of states at the Fermi level from 2.42 to 1.05 per eV per atom. So large a change may come from a sharp peak, and is then unreliable."]}, "run_times": {"this_property": ["r²SCAN single point with independent-particle optics (5 atoms, 686 k-points, 70 empty bands, k·p interpolation between the k-points, spin-polarised): 12 min on 4 vCPUs (Intel Xeon)."]}}